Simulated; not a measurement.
{"material": "amorphous As₁₉Se₆₇Te₁₄", "family": "selector and phase-change alloys", "design": {"base": "Se", "second": "Te", "second_percent": 14, "third": "As", "third_percent": 19, "fourth": null, "fourth_percent": 0}, "nominal_atomic_percent": {"As": 19.0, "Se": 67.0, "Te": 14.0}, "method": "One cell of this glass, which learned potentials quenched from the melt and DFT then relaxed. One cell's values scatter about the glass's. The melts were cooled under a load, which was chosen to bring six trial glasses near their measured densities. So fast a quench leaves more disorder than a real glass has, and the composition may really crystallise or unmix. VASP then calculated the cells in r²SCAN+rVV10 at one k-point, without spin. A cell counts as relaxed if no force is over 0.15 eV/Å. A learned potential proposes how the ions follow a strain or a field, and directions in which it slides are pinned. That can leave one cell's modulus a fifth too high. The moduli are Voigt's averages, an upper bound. Neighbours are counted within 0.4 Å of the sum of their covalent radii but not across four-membered rings, and their means are over the atoms. The mean bond length averages each kind of bond's median. The formation energy is from the elements' crystals and molecules, whose runs had their own cutoff and k-meshes, with no correction. The electrons' responses are plain r²SCAN's. The spectrum is of independent electrons on a finer mesh, with the empty bands raised by HSE06's shift. Tauc's line is fitted where α is 100,000 to 400,000 per cm. The index is at 1550 nm, from that spectrum alone. The index leaves out the defects' absorption, below the Tauc gap or under 0.25 eV in r²SCAN. A nearly gapless cell's index can be a fifth from the others'.", "check_against_measurements": {"summary": "Against measurements on chalcogenide films and glasses, this method's mean error, and its root-mean-square error in a change, were: density 3% low and 4% (32 cases, and 1 with no value); Young's modulus 14% low and 20% (32 cases); index 7% high and 11% (18 cases); dielectric constant κ 4% high and 24% (8 cases, and 2 with no value); Tauc gap 22% low and 29% (27 cases). Over amorphous materials of all sorts, they were 1% high and 2% for 50 bond lengths, and 1% high and 13% for 53 coordination numbers. Between like materials the Tauc gap did no better than predicting no change. There were too few cases to judge dielectric constant κ. No formation energy or thermal conductivity was compared.", "properties": {"density": {"bar": "met", "least_change_taken_as_resolved": "10%"}, "Young's modulus": {"bar": "missed, with an error in a change of 20%, against a bar of 13% and 44% for predicting no change", "least_change_taken_as_resolved": "22%"}, "refractive index": {"bar": "missed, with an error in a change of 11%, against a bar of 3.5% and 22% for predicting no change", "least_change_taken_as_resolved": "13%"}, "mean bond length": {"bar": "missed, with an error in a change of 2.7% among films, against a bar of 2% and 22% for predicting no change", "least_change_taken_as_resolved": "4%"}, "mean coordination number": {"bar": "missed, with an error in a change of 13% (15% among films), against a bar of 10% and 69% for predicting no change", "least_change_taken_as_resolved": "17%"}}, "failed": {"Tauc gap, between like materials": "an error in a change of 29%, against a bar of 9% and 24% for predicting no change"}}, "atoms_in_the_cell": {"As": 20, "Se": 69, "Te": 14}, "density_g_per_cm3": 4.498, "youngs_modulus_gpa": 14.113, "mean_coordination": 2.214, "mean_bond_length_angstrom": 2.467, "formation_energy_ev_per_atom": 0.045, "static_dielectric_constant": 14.375, "refractive_index": 3.066, "tauc_gap_ev": 1.205, "bulk_modulus_gpa": 10.608, "shear_modulus_gpa": 5.52, "electronic_dielectric_constant": 8.697, "hse06_gap_between_levels_at_gamma_ev": 1.427, "failures": [], "structure_from_the_learned_potential": {"cubic_cell_side_angstrom": 14.777, "positions_angstrom": {"As": [[4.271, 10.856, 1.179], [13.199, 12.84, 14.344], [12.031, 11.662, 5.658], [6.973, 2.085, 6.965], [3.531, 13.222, 6.048], [1.901, 7.965, 13.182], [1.5, 3.824, 0.035], [7.271, 8.783, 10.305], [13.391, 2.732, 8.695], [8.252, 6.772, 6.989], [14.044, 6.926, 7.176], [9.624, 4.202, 0.904], [2.92, 7.717, 1.907], [0.767, 10.91, 12.379], [12.879, 4.087, 2.428], [6.811, 5.52, 13.658], [2.893, 8.502, 9.009], [6.221, 2.604, 0.792], [0.015, 10.09, 7.061], [3.915, 0.253, 13.22]], "Se": [[4.21, 9.395, 3.127], [8.633, 5.747, 12.123], [3.002, 11.463, 11.652], [4.022, 1.683, 0.365], [2.964, 2.083, 5.021], [6.923, 13.279, 5.18], [9.66, 8.622, 4.784], [7.97, 11.011, 1.748], [8.884, 12.965, 12.289], [14.764, 12.552, 7.177], [12.575, 9.561, 2.309], [9.27, 12.189, 8.527], [4.12, 9.779, 7.331], [3.947, 5.641, 2.576], [3.943, 7.898, 14.488], [3.847, 9.34, 11.105], [2.074, 6.022, 11.782], [11.88, 6.481, 10.538], [0.148, 0.883, 8.494], [2.112, 7.951, 5.608], [8.964, 2.352, 2.39], [12.086, 10.529, 11.162], [7.173, 5.383, 8.645], [6.188, 3.692, 5.313], [13.686, 3.689, 4.748], [5.008, 2.332, 3.847], [13.017, 6.706, 5.004], [4.845, 1.508, 11.4], [9.939, 10.665, 0.314], [14.374, 5.042, 14.073], [11.071, 13.172, 7.334], [5.854, 6.905, 9.903], [6.219, 7.277, 5.859], [7.794, 5.771, 1.106], [9.9, 11.002, 4.69], [9.351, 0.491, 11.885], [12.021, 0.466, 5.399], [9.828, 3.142, 9.194], [0.482, 1.776, 14.043], [3.103, 4.357, 13.06], [13.938, 3.301, 10.977], [11.39, 6.923, 14.247], [5.03, 12.752, 2.491], [0.344, 10.552, 4.066], [9.001, 3.404, 6.945], [7.031, 3.135, 13.35], [12.247, 1.851, 1.82], [3.073, 14.027, 2.636], [12.463, 9.76, 7.4], [6.357, 10.128, 0.244], [0.248, 7.164, 0.033], [0.684, 9.4, 9.394], [8.675, 8.079, 12.161], [6.615, 12.773, 11.891], [14.186, 1.364, 4.98], [3.712, 0.769, 6.787], [0.816, 12.529, 14.161], [0.682, 4.924, 7.503], [11.376, 1.409, 9.066], [7.71, 0.771, 1.125], [3.616, 14.772, 10.062], [11.579, 13.647, 3.786], [2.19, 12.616, 7.976], [10.661, 4.951, 2.973], [5.626, 13.452, 13.928], [10.917, 0.968, 13.495], [1.712, 13.298, 4.473], [8.787, 8.654, 8.426], [12.723, 14.09, 12.335]], "Te": [[8.468, 0.448, 5.58], [7.635, 11.265, 6.732], [11.71, 4.224, 11.749], [11.806, 5.799, 8.072], [1.145, 0.249, 10.788], [14.56, 8.239, 3.397], [12.548, 10.29, 13.67], [14.698, 1.108, 1.672], [10.52, 8.227, 1.302], [2.579, 5.529, 5.895], [13.955, 12.262, 10.667], [5.46, 11.595, 8.584], [7.142, 8.824, 3.929], [1.675, 4.616, 3.282]]}}, "structure_relaxed_by_dft": {"cubic_cell_side_angstrom": 14.773, "positions_angstrom": {"As": [[4.453, 10.789, 1.262], [13.166, 12.903, 14.304], [12.038, 11.734, 6.117], [6.895, 2.141, 7.006], [3.489, 13.319, 6.128], [2.133, 8.112, 13.182], [1.414, 4.002, 0.042], [7.34, 8.866, 10.307], [13.267, 2.634, 8.669], [8.213, 6.713, 6.985], [14.157, 6.801, 7.096], [9.657, 4.205, 0.853], [3.132, 7.592, 1.883], [0.708, 10.982, 12.243], [12.857, 3.91, 2.315], [6.925, 5.626, 13.584], [2.982, 8.491, 8.83], [6.144, 2.742, 0.771], [14.661, 9.889, 7.023], [3.733, 0.433, 13.198]], "Se": [[4.405, 9.234, 3.154], [8.767, 5.824, 12.06], [2.92, 11.51, 11.348], [3.919, 1.882, 0.344], [2.891, 1.975, 4.938], [7.128, 13.304, 5.142], [9.81, 8.598, 4.928], [8.093, 11.109, 1.878], [8.451, 12.638, 12.416], [0.005, 12.392, 6.849], [12.702, 9.58, 2.355], [9.233, 12.095, 8.721], [4.217, 9.799, 7.192], [4.07, 5.461, 2.499], [4.175, 7.847, 14.485], [3.852, 9.388, 10.937], [2.192, 6.119, 11.792], [11.911, 6.626, 10.44], [14.53, 0.547, 8.596], [2.079, 7.775, 5.424], [8.931, 2.406, 2.376], [12.063, 10.483, 11.108], [7.125, 5.42, 8.724], [6.125, 3.597, 5.183], [13.739, 3.596, 4.638], [5.023, 1.991, 3.889], [13.037, 6.748, 4.969], [4.688, 1.553, 11.285], [10.086, 10.762, 0.367], [14.396, 5.361, 14.028], [10.979, 13.246, 7.729], [5.867, 7.017, 9.93], [6.257, 7.221, 5.754], [7.874, 5.836, 1.044], [10.041, 10.998, 4.938], [9.101, 0.102, 11.87], [12.121, 0.527, 5.675], [9.697, 3.26, 9.319], [0.408, 1.941, 14.027], [3.137, 4.492, 13.141], [14.05, 3.49, 10.816], [11.457, 7.057, 14.229], [5.156, 12.62, 2.679], [0.675, 10.415, 3.914], [8.963, 3.422, 7.046], [6.97, 3.211, 13.31], [12.174, 1.659, 1.826], [3.223, 13.943, 2.643], [12.354, 9.74, 7.695], [6.574, 10.169, 0.319], [0.344, 7.461, 14.733], [0.787, 9.455, 9.244], [8.774, 8.157, 12.153], [6.184, 12.633, 12.006], [14.237, 1.292, 4.872], [3.377, 0.872, 6.932], [0.784, 12.668, 13.964], [0.696, 4.745, 7.355], [11.244, 1.496, 9.369], [7.605, 0.869, 1.135], [3.47, 14.707, 10.063], [11.449, 13.659, 4.166], [2.118, 12.519, 7.947], [10.723, 4.949, 2.907], [5.36, 13.591, 14.011], [10.588, 0.591, 13.572], [1.739, 13.246, 4.401], [8.787, 8.625, 8.396], [12.491, 14.173, 12.378]], "Te": [[8.518, 0.546, 5.733], [7.633, 11.296, 6.761], [11.876, 4.39, 11.711], [11.886, 5.785, 8.038], [0.958, 0.149, 10.799], [14.696, 8.138, 3.349], [12.561, 10.334, 13.626], [14.654, 1.037, 1.579], [10.623, 8.33, 1.328], [2.631, 5.365, 5.755], [13.878, 12.279, 10.532], [5.324, 11.714, 8.471], [7.349, 8.826, 3.944], [1.737, 4.504, 3.108]]}}, "run_times": ["melt and quench on a learned NEP in LAMMPS, and an anneal on PET-MAD-S 1.6, 6 runs (97 to 103 atoms): 1,052 to 1,222 s each on 4 vCPUs (AMD EPYC).", "r²SCAN+rVV10 relaxation in VASP, 6 runs (97 to 103 atoms): 688 to 1,768 s each on 16 vCPUs (AMD EPYC, Intel Xeon).", "r²SCAN response to a field in VASP, with no result, 2 runs: 139 to 153 s each on 16 vCPUs (AMD EPYC).", "r²SCAN+rVV10 elastic constants in VASP, 6 runs (97 to 103 atoms): 1,088 to 1,938 s each on 16 vCPUs (AMD EPYC, Intel Xeon).", "HSE06 levels in VASP, 4 runs (97 to 103 atoms): 163 to 314 s each on 16 vCPUs (AMD EPYC, Intel Xeon).", "r²SCAN optical spectrum in VASP, 4 runs (97 to 103 atoms): 622 to 1,001 s each on 16 vCPUs (AMD EPYC).", "r²SCAN response to a field in VASP, 2 runs (103 atoms): 2,570 to 3,938 s each on 16 vCPUs (AMD EPYC).", "r²SCAN+rVV10 force constants in VASP, 2 runs (103 atoms): 659 to 1,061 s each on 16 vCPUs (AMD EPYC, Intel Xeon)."]}